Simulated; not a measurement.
{"formula": "ScAlN2", "space_group": "Pmc2_1", "property": "vacancy", "of": {"defect": "Sc vacancy", "charge": 0}, "method": {"name": "r²SCAN supercell, relaxed in a fixed cell", "program": "dft", "known_error": "In 25 pure metals the vacancy's energy was 0.3 eV from the measured one on average and up to 1.1 eV off, and five vacancies other than O's in compounds with a gap were 0.2 to 1.1 eV too low; no alloy or metallic compound was checked, and of magnetic compounds only two oxides, whose O vacancies were 0.3 and 0.9 eV too high."}, "notes": ["It is in a supercell of 96 atoms that repeats every 11.5 Å.", "In the compound the chemical potential of Sc is at most its element's, and wherever it is lower, the vacancy costs less by as much.", "Only the neutral defect was calculated, though in a crystal with a gap a charged one may cost less.", "The remaining notes are on the crystal's structure and ground state.", "The gap in r²SCAN is typically 20 to 30% too narrow, by our tests."], "caution": "Some of these results are doubtful; see the notes after them.", "values": {"formation_energy_with_its_atom_put_in_its_element_eV": 9.88, "the_same_with_no_atom_moved_eV": 10.6, "element_as": "hcp Sc (space group P6_3/mmc, ferromagnetic in r²SCAN, unlike the real metal; the moments lower that metal by about 40 meV per Sc atom)", "change_of_net_moment_muB": 3.0}, "structure": {"cell": {"a": 3.323, "b": 5.904, "c": 4.952}, "sites": [["Sc", "2a", 0, 0.1755, 0], ["Al", "2b", 0.5, 0.3403, 0.4814], ["N", "2a", 0, 0.1831, 0.5643], ["N", "2b", 0.5, 0.3594, 0.1015]], "relaxed_in": "r²SCAN", "starting_structure": "an ordered model of a disordered alloy, made by putting other elements into a structure from the Materials Project or the Crystallography Open Database and relaxing it with the learned potential PET-OMat"}, "ground_state": {"method": "r²SCAN", "program": "dft", "energy_above_hull_meV_per_atom": 197, "magnetic_order": "none"}, "notes_on_the_results": {"notes": ["Relaxing moves the nearest atoms: 4 N by 0.14 Å outwards on average.", "The crystal's gap in r²SCAN is 3.42 eV, and the vacancy leaves 1.0 empty states in it, about 0.7 eV above the valence band, and 2.0 empty states in it, about 1.2 eV above the valence band.", "Many real oxides, nitrides and halides trap a hole on one or two anions beside a cation's vacancy, and a functional without exact exchange tends to spread it. So such a vacancy's empty levels may lie much deeper in the gap, and nothing here shows that it is a shallow acceptor.", "A learned potential (PET-OMat) gave DFT its first guess. It also pushed the atoms around this vacancy to look for other minima, and the lowest that it reached in that way led DFT to a higher form. Four further starting structures for DFT had a new bond between two of the vacancy's anions. Those gave no clearly lower form. Also relaxed: the same site from a pushed guess, 0.28 eV higher (its largest move is N's 1.01 Å, its shortest new contact is N–N at 1.41 Å and its highest filled level lies about 0.5 eV above the valence band); the same site from a starting structure with bonded anions, 0.81 eV higher (its largest move is N's 1.78 Å, its shortest new contact is N–N at 1.38 Å and its highest filled level lies about 0.6 eV above the valence band); the same site from a starting structure with bonded anions, 1.48 eV higher (its largest move is N's 1.67 Å, its shortest new contact is N–N at 1.37 Å and its highest filled level lies about 1.1 eV above the valence band).", "The remaining notes are on the crystal's structure and ground state.", "Another structure of this formula, one from the Materials Project in space group Pna2_1, lies 20 meV per atom below the crystal."]}, "run_times": {"this_property": ["The learned potential PET-OMat, relaxations of a supercell with a vacancy (95 atoms, 1 defect position): 51 s on 16 vCPUs (AMD EPYC).", "r²SCAN relaxation in a fixed cell, 13 runs (4 k-points): from 21 s (96 atoms, 4 steps) to 58 s (95 atoms, 12 steps) on 16 vCPUs (AMD EPYC), summing to 9.7 min.", "r²SCAN single point, 18 runs (95 atoms, spin-polarised): from 19 s (4 k-points) to 70 s (16 k-points) on 16 vCPUs (AMD EPYC), summing to 9.7 min.", "r²SCAN single point, 2 runs (8 atoms): 5 s (48 k-points) and 7 s (192 k-points) on 4 vCPUs (AMD EPYC).", "Together these used 5.4 vCPU-hours.", "Its runs, timed or not, include those on the perfect crystal, but not any shared ones behind its element's energy."]}}